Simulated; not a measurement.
{"formula": "NbIr", "space_group": "Pmma", "property": "orbital make-up of the electronic states", "method": {"name": "r²SCAN, with Löwdin's projections of the states", "program": "our DFT code", "known_error": "In our tests on 61 crystals, our DFT code and VASP agreed within 0.05 eV on a centre and 1 point on a share nine times in ten, but another choice of orbitals often changes a share by 10 to 60% of itself, and typically moves a centre by 0.1 eV, or by 0.3 for an early metal's d and 0.7 for a metal's p."}, "notes": ["Our DFT code projects the states on free atoms' orbitals, made orthogonal by Löwdin's method, and our own script averages over energy, so counts and shares are approximate.", "A shell's centre is the mean energy of the middle 80% of its filled states, over all its element's atoms, and its marks are the means around their 10% and 90% points. Its count includes its share of the bonds, so a formally empty shell has one too.", "Energies are from the Fermi level, and states are counted down to −12 eV, or −17 for Nb 4d. A shell may have gaps between its marks, so its centre is a mean and needn't be a level. Weight in a distant band can pull a mark far out, and the centre too.", "Densities of states are of both spins, and are converged to about 5%, except beside narrow peaks and in dips. Those at the Fermi level are averaged over about 0.1 eV, so beside a steep edge they take in its tail.", "The rest of the states lies in shells that aren't named, such as most elements' outer s, or in no orbital, as between the atoms. Most metals' empty p shells aren't projected on, so their neighbours' counts and shares take in part of that weight.", "These states are calculated without spin–orbit coupling, which would split Ir 5d.", "The remaining notes are on the crystal's structure and ground state.", "A real form can lie above another if it is made at high pressure or temperature. DFT can also misrank two forms, as r²SCAN puts rutile above anatase, and hcp Co above bcc."], "structure": {"cell": {"a": 13.749, "b": 2.856, "c": 4.846}, "sites": [["Nb", "2e", 0.25, 0, 0.0448], ["Nb", "4i", 0.0852, 0, 0.6701], ["Ir", "2f", 0.25, 0.5, 0.5354], ["Ir", "4j", 0.0824, 0.5, 0.1734]], "relaxed_in": "r²SCAN", "starting_structure": "a calculated one from the Materials Project"}, "values": {"filled_shells": {"Nb 4d": {"electrons_per_atom": 4.2, "centre_eV": -2.69, "lower_mark_eV": -5.4, "upper_mark_eV": -0.4}, "Ir 5d": {"electrons_per_atom": 7.9, "centre_eV": -3.23, "lower_mark_eV": -5.2, "upper_mark_eV": -1.1}}, "states_at_the_fermi_level_per_eV_per_atom": 0.76, "mean_states_per_eV_per_atom_in_ranges_from_the_fermi_level": {"−1.5 to 0 eV": 0.98, "−0.3 to 0 eV": 0.85, "0 to 0.3 eV": 0.76, "0 to 1.5 eV": 0.6}, "shares_at_the_fermi_level_percent": {"Nb 4d": 61, "Ir 5d": 27, "the rest": 11}, "states_at_the_fermi_level_per_eV_per_atom_of_its_element": {"Nb 4d": 0.93, "Ir 5d": 0.42}}, "ground_state": {"method": "r²SCAN", "program": "our DFT code", "energy_above_hull_meV_per_atom": 8, "magnetic_order": "none"}, "notes_on_the_results": {"notes": ["Within 1.5 eV of the Fermi level the density of states, per eV and atom and averaged over about 0.1 eV, is highest (1.17) at −0.60 eV. Within 1.5 eV of the Fermi level it is lowest (0.42) at +1.05 eV.", "The remaining notes are on the crystal's structure and ground state.", "The crystal lies 8 meV per atom above another structure of this formula, in space group Cmcm."]}, "run_times": {"this_property": ["Our DFT code, r²SCAN single point with density of states (12 atoms, 288 k-points, 1,610-point k-mesh for the density of states): 34 s on 16 vCPUs (AMD EPYC)."]}}